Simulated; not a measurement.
{"formula": "Hf4Ti2In3N3", "space_group": "C2/c", "property": "relaxed structure and formation energy", "method": {"name": "r²SCAN", "program": "dft", "known_error": "On compounds other than oxides and halides in our tests, it missed measured formation enthalpies by 0.06 eV per atom and volumes by 1.6% on average. Its competing phases and elements may have used any of our builds. Put on one zero, their energies agreed within 0.13 meV per atom in nine of ten, but about one magnetic run in fifty ended in another state."}, "notes": ["A learned potential took the relaxation's first steps, and DFT finished it. No distortion of lower symmetry was looked for, except any that an order of spins or orbitals brings, so the crystal may be unstable against one.", "The values with spin–orbit coupling rest on a further run, with no atom moved. All the others leave it out.", "The hull is built from a list of measured and predicted phases of these elements, in the same method. Most of those were relaxed by a learned potential and then loosely by DFT, which in a few left the potential's cell as it was.", "In our tests the cohesive energies of 22 transition metals missed by 0.4 eV per atom on average, and a compound carries its elements' errors in proportion.", "The states at the Fermi level are averaged over about 0.1 eV.", "A label such as Hf1 counts that element's sites, in the structure's order.", "Our list of phases has no other structure of this formula, so none was compared."], "values": {"formation_energy_eV_per_atom": -1.148, "energy_above_hull_meV_per_atom": 13, "cohesive_energy_eV_per_atom": 5.85, "band_gap_eV": 0.0, "states_at_fermi_level_per_eV_per_atom": 0.42, "unenhanced_sommerfeld_coefficient_mJ_per_K2_per_mol_of_atoms": 0.98, "density_g_per_cm3": 10.37, "volume_Å3_per_atom": 15.96, "magnetic_order": "none", "formation_energy_with_spin_orbit_eV_per_atom": -1.15, "band_gap_with_spin_orbit_eV": 0.0, "states_at_fermi_level_with_spin_orbit_per_eV_per_atom": 0.41, "dimensions_of_bonding": 3, "is_polar": false, "nearest_neighbours_Å": {"Ti–N": 2.15, "Hf–N": 2.22, "Hf–In": 3.04}, "neighbours": {"Hf1 and Hf2": "3 N at 2.22 to 2.23 Å, 4 Ti at 3.00 to 3.19 Å, 3 In at 3.04 to 3.05 Å and 5 Hf at 3.09 to 3.19 Å", "Ti": "3 N (2 at 2.15 and 1 at 2.16 Å), 1 Ti at 2.92 Å, 8 Hf at 3.00 to 3.19 Å and 3 In at 3.06 Å", "In1 and In2": "4 Hf at 3.04 to 3.05 Å, 6 In at 3.05 to 3.25 Å and 2 Ti at 3.06 Å [anticuboctahedron]", "N1": "2 Ti at 2.16 Å and 4 Hf at 2.22 Å [NTi₂Hf₄ octahedron, angles 87 to 93°]", "N2": "2 Ti at 2.15 Å and 4 Hf (2 at 2.22 and 2 at 2.23 Å) [NTi₂Hf₄ octahedron, angles 86 to 94°]"}, "lowest_mixture_of_other_formulas": [{"formula": "Hf2InN", "space_group": "P6_3/mmc", "share_of_atoms": 0.667, "formation_energy_eV_per_atom": -1.136, "structure_is_by_analogy": true}, {"formula": "Ti2InN", "space_group": "P6_3/mmc", "share_of_atoms": 0.333, "formation_energy_eV_per_atom": -1.21, "structure_is_from": "the Materials Project"}], "energy_above_that_mixture_meV_per_atom": 13}, "structure": {"cell": {"a": 9.545, "b": 5.514, "c": 14.896, "beta": 102.33}, "sites": [["Hf", "8f", 0.1117, 0.0836, 0.0853], ["Hf", "8f", 0.2218, 0.083, 0.4148], ["Ti", "8f", 0.057, 0.4171, 0.9218], ["In", "4e", 0, 0.9031, 0.25], ["In", "8f", 0.16, 0.4233, 0.2499], ["N", "4c", 0.25, 0.25, 0], ["N", "8f", 0.0824, 0.2523, 0.5]], "relaxed_in": "r²SCAN", "before_relaxation": {"source": "a calculated one from the Open Quantum Materials Database", "space_group": "C2/c", "cell": {"a": 9.573, "b": 5.527, "c": 14.923, "beta": 102.36}, "sites": [["Hf", "8f", 0.1118, 0.0845, 0.0848], ["Hf", "8f", 0.2221, 0.0831, 0.4152], ["Ti", "8f", 0.0565, 0.4172, 0.9217], ["In", "4e", 0, 0.9037, 0.25], ["In", "8f", 0.1597, 0.4243, 0.2499], ["N", "4c", 0.25, 0.25, 0], ["N", "8f", 0.083, 0.2508, 0.5]]}}, "notes_on_the_results": {"notes": ["Through its 3 N, each Hf shares edges with 2 Hf and 1 Ti, and corners with 5 Hf (Hf–N–Hf 91 to 180°) and 4 Ti. Through its 3 N, Ti shares edges with 2 Hf and 1 Ti, and corners with 8 Hf and 1 Ti (Ti–N–Ti 180°). That count leaves out In.", "The formation energy is relative to hcp Hf, ω-Ti (lower in r²SCAN than its usual form), tetragonal In and N₂ molecules.", "No lower state came from starting with parallel or opposed spins."]}, "run_times": {"relaxation_and_ground_state": ["The learned potential PET-MAD, first guess at the structure, which DFT may not use (24 atoms): 16 s on 4 vCPUs (Intel Xeon).", "r²SCAN single point, 12 runs: from 10 s (24 atoms, 96 k-points, light settings) to 1.7 min (48 atoms, 60 k-points, spin-polarised, light settings) on 16 vCPUs, summing to 6.5 min.", "r²SCAN relaxation (24 atoms, 120 k-points, 6 steps): 34 s on 16 vCPUs (Intel Xeon).", "r²SCAN single point with band energies (24 atoms, 120 k-points, bands at 164 k-points): 64 s on 16 vCPUs (Intel Xeon).", "r²SCAN single point with density of states (24 atoms, 54 k-points, 432-point k-mesh for the density of states): 39 s on 16 vCPUs (Intel Xeon).", "r²SCAN+SOC single point with density of states (24 atoms, 54 k-points, 432-point k-mesh for the density of states): 2.6 min on 16 vCPUs (Intel Xeon).", "Together these used 3.1 vCPU-hours."]}}